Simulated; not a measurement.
{"formula": "Sc2Pd2Au", "space_group": "C2/c", "property": "relaxed structure and formation energy", "method": {"name": "r²SCAN", "program": "our DFT code", "known_error": "On alloys and other crystals with few anions or none in our tests, it missed measured formation enthalpies by 0.05 eV per atom and volumes by 1.5% on average. Its competing phases and elements may have used any of our builds. Put on one zero, their energies agreed within 0.13 meV per atom in nine of ten, but about one magnetic run in fifty ended in another state."}, "notes": ["A learned potential took the relaxation's first steps, and DFT finished it. No distortion of lower symmetry was looked for, except any that an order of spins or orbitals brings, so the crystal may be unstable against one.", "The values with spin–orbit coupling rest on a further run, with no atom moved. All the others leave it out. In our tests on six compounds, our DFT code and VASP differed by 0.01 eV per atom on average in the coupling's effect on the formation energy.", "The hull is built from a list of measured and predicted phases of these elements, in the same method. Most of those were relaxed by a learned potential and then loosely by DFT, which in a few left the potential's cell as it was.", "In our tests the cohesive energies of 22 transition metals missed by 0.4 eV per atom on average, and a compound carries its elements' errors in proportion.", "The states at the Fermi level are averaged over about 0.1 eV.", "The formation energy is relative to hcp Sc (ferromagnetic in r²SCAN, unlike the real metal; the moments lower that metal by about 40 meV per Sc atom), fcc Pd (ferromagnetic in r²SCAN, unlike the real metal; the moments lower that metal by about 10 meV per Pd atom) and fcc Au.", "Our list of phases has no other structure of this formula, so none was compared."], "structure": {"cell": {"a": 9.598, "b": 5.361, "c": 7.511, "beta": 111.76}, "sites": [["Sc", "8f", 0.1627, 0.147, 0.1487], ["Pd", "8f", 0.1229, 0.3692, 0.4785], ["Au", "4e", 0, 0.7835, 0.25]], "relaxed_in": "r²SCAN", "before_relaxation": {"source": "a calculated one from the Alexandria database", "space_group": "C2/c", "cell": {"a": 9.753, "b": 5.332, "c": 7.575, "beta": 112.07}, "sites": [["Sc", "8f", 0.1652, 0.148, 0.148], ["Pd", "8f", 0.121, 0.3642, 0.4759], ["Au", "4e", 0, 0.7909, 0.25]]}}, "values": {"formation_energy_eV_per_atom": -0.834, "energy_above_hull_meV_per_atom": 71, "cohesive_energy_eV_per_atom": 4.77, "band_gap_eV": 0.0, "states_at_fermi_level_per_eV_per_atom": 0.52, "unenhanced_sommerfeld_coefficient_mJ_per_K2_per_mol_of_atoms": 1.23, "density_g_per_cm3": 9.25, "volume_Å3_per_atom": 17.95, "magnetic_order": "none", "formation_energy_with_spin_orbit_eV_per_atom": -0.845, "band_gap_with_spin_orbit_eV": 0.0, "states_at_fermi_level_with_spin_orbit_per_eV_per_atom": 0.52, "dimensions_of_bonding": 3, "is_polar": false, "nearest_neighbours_Å": {"Pd–Pd": 2.67, "Sc–Au": 2.77}, "neighbours": {"Sc": "3 Au (1 at 2.77, 1 at 2.84 and 1 at 3.13 Å), 6 Pd at 2.79 to 3.01 Å and 4 Sc (2 at 3.23, 1 at 3.43 and 1 at 3.47 Å)", "Pd": "2 Pd at 2.67 and 2.86 Å, 2 Au at 2.79 and 2.83 Å and 6 Sc at 2.79 to 3.01 Å", "Au": "6 Sc (2 at 2.77, 2 at 2.84 and 2 at 3.13 Å) and 4 Pd (2 at 2.79 and 2 at 2.83 Å)"}, "lowest_mixture_of_other_formulas": [{"formula": "Sc3Pd4", "space_group": "R-3", "share_of_atoms": 0.7, "formation_energy_eV_per_atom": -0.918, "structure_is_by_analogy": true}, {"formula": "ScAu2", "space_group": "I4/mmm", "share_of_atoms": 0.3, "formation_energy_eV_per_atom": -0.874, "structure_is_from": "the Materials Project"}], "energy_above_that_mixture_meV_per_atom": 71}, "notes_on_the_results": {"notes": ["No lower state came from starting with parallel or opposed spins."]}, "run_times": {"relaxation_and_ground_state": ["The learned potential PET-MAD, first guess at the structure, which DFT may not use (10 atoms): 13 s on 4 vCPUs (AMD EPYC).", "Our DFT code, r²SCAN single point, 2 runs (10 atoms): 11 s (192 k-points, light settings) and 33 s (72 k-points, spin-polarised) on 4 vCPUs.", "Our DFT code, r²SCAN single point, 9 runs: from 10 s (10 atoms, 192 k-points, spin-polarised, light settings) to 38 s (20 atoms, 96 k-points, spin-polarised, light settings) on 16 vCPUs (Intel Xeon), summing to 2.8 min.", "Our DFT code, r²SCAN relaxation (10 atoms, 240 k-points, 7 steps): 9 s on 16 vCPUs (AMD EPYC).", "Our DFT code, r²SCAN single point with band energies (10 atoms, 240 k-points, bands at 320 k-points): 16 s on 16 vCPUs (Intel Xeon).", "Our DFT code, r²SCAN single point with density of states (10 atoms, 98 k-points, 784-point k-mesh for the density of states): 13 s on 16 vCPUs (Intel Xeon).", "Our DFT code, r²SCAN+SOC single point with density of states (10 atoms, 98 k-points, 784-point k-mesh for the density of states): 56 s on 16 vCPUs (Intel Xeon).", "Together these used 74 vCPU-minutes."]}}